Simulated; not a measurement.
{"formula": "Ag2NiGaF7", "space_group": "Imma", "property": "surface energy and band edges", "of": {"face": "(1 0 1)", "terminations": ["half a plane of F, with 2 F at 0.23 Å and 2 F at 0.75 Å beneath it as cut", "half a plane of F, with F at 0.49 Å beneath it as cut"]}, "method": {"name": "r²SCAN+U (U = 2.4 eV on Ni) on a slab", "program": "dft"}, "notes": ["The cut leaves half of one plane on each side, and a face that ends in a whole plane can have very different values.", "The slab's two sides differ, so its energy and stress are their means, and any pair of numbers is in the order of the terminations.", "With a U, the d or f electrons at a face may have several states, and no other was sought.", "The slab is bare and stoichiometric. A learned potential (PET-OMat) chose its cut.", "The remaining notes are on the crystal's structure and ground state.", "In our tests on five chlorides and bromides, the gap in r²SCAN with a U was up to 1.5 eV too narrow. We have tested no fluoride, whose gap may be several eV too narrow.", "r²SCAN+U can choose the wrong magnetic order, or give one to a crystal that really has none."], "caution": "Some of these results are doubtful; see the notes after them.", "structure": {"cell": {"a": 7.264, "b": 10.22, "c": 7.688}, "sites": [["Ag", "4a", 0, 0, 0], ["Ag", "4c", 0.25, 0.25, 0.25], ["Ni", "4d", 0.25, 0.25, 0.75], ["Ga", "4b", 0, 0, 0.5], ["F", "4e", 0, 0.25, 0.8532], ["F", "8h", 0, 0.0906, 0.2832], ["F", "16j", 0.1892, 0.114, 0.5715]], "relaxed_in": "r²SCAN+U (U = 2.4 eV on Ni)", "starting_structure": "a calculated one from the Materials Cloud three-dimensional crystals database, as copied in the data set Massive Atomic Diversity", "slab": {"atoms": 66, "thickness_A": 15.8, "surface_cell": {"a": 7.35, "b": 7.35, "gamma": 88.0}}}, "values": {"mean_surface_energy_J_per_m2": null, "ionisation_energy_eV": null, "electron_affinity_eV": null}, "ground_state": {"method": "r²SCAN+U", "program": "dft", "energy_above_hull_meV_per_atom": 2, "magnetic_order": "antiferromagnetic"}, "notes_on_the_results": {"notes": ["As cut, the slab has an electric field inside, from a polar cut or from charge that passes between its sides, and it wasn't relaxed. Another termination of this face needn't have one. Such a field tilts a slab's levels, and makes its energy depend on its thickness. So its figures are unreliable, and none is given as a value.", "The cut breaks 13.0 Ag–F (2.37 to 2.60 Å), 3.7 Ni–F (1.98 to 2.00 Å) and 1.9 Ga–F (1.88 Å) bonds per nm², besides 5.6 Ag–F (2.87 Å) contacts, for the two new faces together."], "on_the_method": {"known_error": "None applies, since it gives no value."}}, "run_times": {"this_property": ["The learned potential PET-OMat, first guess at the structure, which DFT may not use (22 atoms): 10 s on 4 vCPUs (Intel Xeon).", "The learned potential PET-OMat, screening and relaxations of candidate slabs, 5 runs: from 2.3 min (at most 96 atoms, 1 face) to 6.9 min (at most 96 atoms, 11 faces) on 16 vCPUs, summing to 20 min.", "r²SCAN+U single point, 31 runs (spin-polarised): from 13 s (22 atoms, 45 k-points) to 10 min (66 atoms, 64 k-points, cell with vacuum) on 16 vCPUs, summing to 75 min.", "r²SCAN+U single point (22 atoms, 36 k-points, spin-polarised): 28 s on 4 vCPUs (AMD EPYC).", "r²SCAN+U relaxation in a fixed cell, 8 runs (spin-polarised, cell with vacuum): from 69 s (44 atoms, 9 k-points, 6 steps) to 7.8 min (132 atoms, 6 k-points, 6 steps) on 16 vCPUs (AMD EPYC), summing to 26 min.", "r²SCAN+U single point with band energies, 4 runs (spin-polarised, cell with vacuum): from 2.6 min (66 atoms, 9 k-points, bands at 20 k-points) to 9.4 min (132 atoms, 6 k-points, bands at 17 k-points) on 16 vCPUs, summing to 21 min.", "r²SCAN+U single point with band energies (22 atoms, 3×3×3 k-mesh, bands at 1 k-point, spin-polarised): 19 s on 4 vCPUs (AMD EPYC).", "HSE06 single point with band energies (22 atoms, 3×3×3 k-mesh, bands at 2 k-points, spin-polarised): 59 s on 16 vCPUs (AMD EPYC).", "HSE06 single point, 4 runs (spin-polarised, cell with vacuum): from 1.9 min (44 atoms, 4 k-points) to 12 min (66 atoms, 6 k-points) on 16 vCPUs (AMD EPYC), summing to 20 min.", "Together these used 43 vCPU-hours.", "These runs were for 7 cuts of its faces together."]}}